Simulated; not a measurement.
{"material": "In₀.₁₂₅Al₀.₆₂₅Ga₀.₂₅N/In₀.₁₈₇₅Al₀.₈₁₂₅N on AlN(10−10)", "family": "junctions of wurtzite nitrides and oxides", "design": {"substrate": "AlN", "face": "10-10", "first": "In0.125Al0.625Ga0.25N", "second": "In0.1875Al0.8125N"}, "junction": "In₀.₁₂₅Al₀.₆₂₅Ga₀.₂₅N/In₀.₁₈₇₅Al₀.₈₁₂₅N on AlN(10−10)", "substrate": "AlN", "face": "10-10", "method": "VASP 6.6.1, with our DFT code for larger cells. Each layer is strained to the substrate's lattice and relaxed in r²SCAN+rVV10. Its band edges are HSE06's, plus the shift that spin–orbit coupling gives the valence edge in r²SCAN. A superlattice of the two, relaxed in r²SCAN, lines them up. An alloy's conduction edge is the centre of its lowest unfolded valley. For the second layer, our DFT code then relaxed the small cell and several random ones of 256 atoms in r²SCAN+rVV10, under the same strain, and calculated their levels in HSE06. The random cells' mean edges take the place of the small cell's. They are lined up with that cell by the mean potential at their atoms. The two programs' energies are matched at the small cell's highest filled and lowest empty levels, and our DFT code's unfolded weights are scaled to match VASP's in the small cell. The superlattice, the spin–orbit shift and the structures that are shown are the small cell's.", "check_against_measurements": {"summary": "Against ten measured wurtzite junctions, all with GaN or ZnO as one side, changes in the barrier for holes were worse than predicting none. That comes from ScAlN on GaN, which missed a second-hand value (Jin et al., 2020, as quoted by Lonergan et al., 2026) by 0.79 eV. Our DFT code gives the same barrier within 0.01, and the cause is unchecked. Scandium was left out of these rules after that was seen. The other nine missed by 0.07 on average, where their measured barriers average only 0.11 and none is over 0.25, so they miss the bar too. Of four barriers for electrons, two came out at about half the measured value, and one at over twice it. Larger barriers are unchecked, and the gaps weren't scored.", "properties": {"barrier for electrons": {"bar": "missed, with only four measured junctions against the six needed, which were 0.18 eV off on barriers that average 0.33", "least_change_taken_as_resolved": "0.35 eV"}, "barrier for holes": {"bar": "missed, with an error in a change of 0.25 eV, or 0.09 without one junction with scandium, where predicting no change has 0.17 and the bar is half of that", "least_change_taken_as_resolved": "0.35 eV"}}, "failed": {"barrier for holes, counting one junction with scandium, which was then left out of the family": "an error in a change of 0.25 eV, against a bar of 0.09 and 0.17 for predicting no change"}}, "limits": "The atoms are at rest and the interfaces abrupt. Each layer is taken as coherent and uniform, whether or not it could be grown so. This method's gaps are mostly too small, by up to about 0.3 eV in cubic III–V compounds, 0.5 in cubic II–VI ones and 0.9 in ZnO, so it can close a narrow gap that is really open. In the second layer, the small cell lines indium up in a chain, which tends to lift and split its top valence levels. That is why the edges are from larger cells. The splitting and the structures that are shown, the superlattice's too, have the chain, and aren't the random alloy's. The random cells' standard errors are only from the scatter between them, and their edges aren't known to have converged with their size. In the second layer, the highest level of some random cells is a tail state with little of Γ's weight, and their band itself lies lower. The alloy of the first layer has only its small cell. An alloy's small cell can split its top valence bands without any strain, which lifts its valence edge. The small cell also mixes the valleys, so the conduction edge can lie 0.3 eV or more above the cell's lowest level, and is then uncertain by about 0.1. The check against measurements was made without the larger cells, so it doesn't test that step.", "definition": "A barrier is the step in energy that a carrier meets in passing from the first layer into the second, as the mean of the superlattice's two interfaces. For electrons it is the second layer's conduction edge less the first's, and for holes the first layer's valence edge less the second's.", "barriers_eV": {"HSE06": {"electrons": -0.134, "holes": 0.189}, "HSE06 with spin–orbit coupling": {"electrons": -0.134, "holes": 0.192}}, "alignment_as_calculated": "of type II, with electrons in the second layer and holes in the first, whose edges lie 3.85 eV apart, though its smaller barrier is near enough to zero for the method's error to change the type", "first_layer": {"material": "In0.125Al0.625Ga0.25N", "cell": "one special quasirandom structure of 32 atoms", "unstrained_a_by_Vegards_law_A": 3.177, "mean_strain_in_plane_percent": -2.61, "strain_along_growth_axis_percent": 1.92, "mean_tensile_stress_in_plane_GPa": -10.8, "mean_bond_lengths_A": {"Al–N": 1.884, "Ga–N": 1.931, "In–N": 2.075}, "band_gap_eV": {"HSE06": 3.983, "HSE06 with spin–orbit coupling": 3.983}, "HSE06_valleys_above_conduction_edge_eV": {"Γ": [0.0], "U": [1.54, 1.78, 1.55], "M": [2.02, 2.66, 2.01], "K": [2.15]}, "r2SCAN_splitting_of_top_two_valence_bands_by_strain_and_the_cells_low_symmetry_eV": 0.134, "structure_before_relaxing": {"cell_A": [[9.94, 0.0, 0.0], [0.0, 6.204, 0.0], [0.0, -3.102, 5.591]], "symbols": ["In", "N", "Al", "N", "Al", "N", "Al", "N", "Ga", "N", "Al", "N", "Al", "N", "Al", "N", "Al", "N", "Ga", "N", "Ga", "N", "Al", "N", "Al", "N", "In", "N", "Ga", "N", "Al", "N"], "positions_A": [[1.242, -0.0, 1.864], [3.106, -0.0, 1.864], [3.728, 1.551, 0.932], [0.621, 1.551, 0.932], [1.242, -1.551, 4.659], [3.106, -1.551, 4.659], [3.728, -0.0, 3.727], [0.621, -0.0, 3.727], [1.242, 3.102, 1.864], [3.106, 3.102, 1.864], [3.728, 4.653, 0.932], [0.621, 4.653, 0.932], [1.242, 1.551, 4.659], [3.106, 1.551, 4.659], [3.728, 3.102, 3.727], [0.621, 3.102, 3.727], [6.212, -0.0, 1.864], [8.076, -0.0, 1.864], [8.698, 1.551, 0.932], [5.591, 1.551, 0.932], [6.212, -1.551, 4.659], [8.076, -1.551, 4.659], [8.698, -0.0, 3.727], [5.591, -0.0, 3.727], [6.212, 3.102, 1.864], [8.076, 3.102, 1.864], [8.698, 4.653, 0.932], [5.591, 4.653, 0.932], [6.212, 1.551, 4.659], [8.076, 1.551, 4.659], [8.698, 3.102, 3.727], [5.591, 3.102, 3.727]]}, "structure_after_relaxing": {"cell_A": [[9.94, 0.0, 0.0], [0.0, 6.204, 0.0], [0.0, -3.102, 5.608]], "symbols": ["In", "N", "Al", "N", "Al", "N", "Al", "N", "Ga", "N", "Al", "N", "Al", "N", "Al", "N", "Al", "N", "Ga", "N", "Ga", "N", "Al", "N", "Al", "N", "In", "N", "Ga", "N", "Al", "N"], "positions_A": [[1.264, 0.031, 1.929], [3.363, -0.001, 1.885], [3.755, 1.556, 0.904], [0.594, 1.646, 0.825], [1.213, -1.542, 4.688], [3.112, -1.55, 4.692], [3.736, -0.012, 3.747], [0.575, 0.007, 3.886], [1.273, 3.09, 1.877], [3.211, 3.088, 1.879], [3.746, 4.637, 0.905], [0.784, 4.574, 0.819], [1.269, 1.548, 4.666], [3.157, 1.543, 4.671], [3.682, 3.106, 3.73], [0.652, 3.102, 3.753], [6.125, 0.011, 1.89], [8.005, 0.087, 2.003], [8.614, 1.564, 0.942], [5.617, 1.558, 0.928], [6.187, -1.564, 4.672], [8.117, -1.564, 4.656], [8.64, 0.005, 3.751], [5.583, -0.016, 3.701], [6.139, 3.088, 1.893], [7.992, 3.018, 2.013], [8.632, 4.643, 0.907], [5.635, 4.643, 0.935], [6.149, 1.56, 4.646], [8.059, 1.565, 4.532], [8.683, 3.098, 3.727], [5.536, 3.114, 3.682]]}}, "second_layer": {"material": "In0.1875Al0.8125N", "cell": "one special quasirandom structure of 32 atoms, and 6 random cells of 256 for its edges", "unstrained_a_by_Vegards_law_A": 3.184, "mean_strain_in_plane_percent": -2.66, "strain_along_growth_axis_percent": 1.98, "mean_tensile_stress_in_plane_GPa": -10.9, "mean_bond_lengths_A": {"Al–N": 1.886, "In–N": 2.081}, "band_gap_eV": {"HSE06": 4.038, "HSE06 with spin–orbit coupling": 4.041}, "standard_errors_of_the_random_cells_mean_eV": {"valence_edge": 0.018, "conduction_edge": 0.008, "gap": 0.023}, "small_cells_HSE06_valleys_above_its_own_conduction_edge_eV": {"Γ": [0.0], "U": [1.55, 1.74, 1.55], "K": [2.08], "M": [2.11, 2.64, 2.11]}, "small_cells_r2SCAN_splitting_of_top_two_valence_bands_by_strain_and_its_low_symmetry_eV": 0.429, "small_cells_own_highest_level_above_the_valence_edge_eV": 0.271, "structure_before_relaxing": {"cell_A": [[9.94, 0.0, 0.0], [0.0, 6.204, 0.0], [0.0, -3.102, 5.605]], "symbols": ["In", "N", "Al", "N", "Al", "N", "Al", "N", "In", "N", "Al", "N", "Al", "N", "In", "N", "Al", "N", "Al", "N", "Al", "N", "Al", "N", "Al", "N", "Al", "N", "Al", "N", "Al", "N"], "positions_A": [[1.242, -0.0, 1.868], [3.106, -0.0, 1.868], [3.728, 1.551, 0.934], [0.621, 1.551, 0.934], [1.242, -1.551, 4.671], [3.106, -1.551, 4.671], [3.728, -0.0, 3.736], [0.621, -0.0, 3.736], [1.242, 3.102, 1.868], [3.106, 3.102, 1.868], [3.728, 4.653, 0.934], [0.621, 4.653, 0.934], [1.242, 1.551, 4.671], [3.106, 1.551, 4.671], [3.728, 3.102, 3.736], [0.621, 3.102, 3.736], [6.212, -0.0, 1.868], [8.076, -0.0, 1.868], [8.698, 1.551, 0.934], [5.591, 1.551, 0.934], [6.212, -1.551, 4.671], [8.076, -1.551, 4.671], [8.698, -0.0, 3.736], [5.591, -0.0, 3.736], [6.212, 3.102, 1.868], [8.076, 3.102, 1.868], [8.698, 4.653, 0.934], [5.591, 4.653, 0.934], [6.212, 1.551, 4.671], [8.076, 1.551, 4.671], [8.698, 3.102, 3.736], [5.591, 3.102, 3.736]]}, "structure_after_relaxing": {"cell_A": [[9.94, 0.0, 0.0], [0.0, 6.204, 0.0], [0.0, -3.102, 5.624]], "symbols": ["In", "N", "Al", "N", "Al", "N", "Al", "N", "In", "N", "Al", "N", "Al", "N", "In", "N", "Al", "N", "Al", "N", "Al", "N", "Al", "N", "Al", "N", "Al", "N", "Al", "N", "Al", "N"], "positions_A": [[1.243, -0.0, 1.896], [3.374, 0.0, 1.906], [3.806, 1.555, 0.9], [0.463, 1.527, 0.763], [1.16, -1.534, 4.715], [3.056, -1.429, 4.8], [3.738, 0.0, 3.794], [0.558, -0.0, 3.861], [1.168, 3.102, 1.87], [3.28, 3.102, 1.731], [3.806, 4.649, 0.9], [0.463, 4.677, 0.763], [1.16, 1.534, 4.715], [3.056, 1.429, 4.8], [3.725, 3.102, 3.754], [0.587, 3.102, 3.875], [6.171, 0.0, 1.894], [8.058, -0.0, 1.918], [8.576, 1.539, 0.913], [5.687, 1.551, 0.892], [6.24, -1.538, 4.685], [8.084, -1.54, 4.696], [8.629, -0.0, 3.758], [5.623, 0.0, 3.754], [6.239, 3.102, 1.862], [8.114, 3.102, 1.897], [8.576, 4.665, 0.913], [5.687, 4.653, 0.892], [6.24, 1.538, 4.685], [8.084, 1.54, 4.696], [8.619, 3.102, 3.766], [5.829, 3.102, 3.72]]}}, "superlattice_before_relaxing": {"cell_A": [[9.94, 0.0, 0.0], [0.0, 6.204, 0.0], [0.0, 0.0, 22.465]], "symbols": ["In", "N", "Al", "N", "Al", "N", "Al", "N", "Ga", "N", "Al", "N", "Al", "N", "Al", "N", "Al", "N", "Ga", "N", "Ga", "N", "Al", "N", "Al", "N", "In", "N", "Ga", "N", "Al", "N", "In", "N", "Al", "N", "Al", "N", "Al", "N", "Ga", "N", "Al", "N", "Al", "N", "Al", "N", "Al", "N", "Ga", "N", "Ga", "N", "Al", "N", "Al", "N", "In", "N", "Ga", "N", "Al", "N", "In", "N", "Al", "N", "Al", "N", "Al", "N", "In", "N", "Al", "N", "Al", "N", "In", "N", "Al", "N", "Al", "N", "Al", "N", "Al", "N", "Al", "N", "Al", "N", "Al", "N", "Al", "N", "In", "N", "Al", "N", "Al", "N", "Al", "N", "In", "N", "Al", "N", "Al", "N", "In", "N", "Al", "N", "Al", "N", "Al", "N", "Al", "N", "Al", "N", "Al", "N", "Al", "N", "Al", "N"], "positions_A": [[1.264, 0.031, 1.929], [3.363, 6.203, 1.885], [3.755, 1.556, 0.904], [0.594, 1.646, 0.825], [1.213, 4.662, 4.688], [3.112, 4.654, 4.692], [3.736, 6.192, 3.747], [0.575, 0.007, 3.886], [1.273, 3.09, 1.877], [3.211, 3.088, 1.879], [3.746, 4.637, 0.905], [0.784, 4.574, 0.819], [1.269, 1.548, 4.666], [3.157, 1.543, 4.671], [3.682, 3.106, 3.73], [0.652, 3.102, 3.753], [6.125, 0.011, 1.89], [8.005, 0.087, 2.003], [8.614, 1.564, 0.942], [5.617, 1.558, 0.928], [6.187, 4.64, 4.672], [8.117, 4.64, 4.656], [8.64, 0.005, 3.751], [5.583, 6.188, 3.701], [6.139, 3.088, 1.893], [7.992, 3.018, 2.013], [8.632, 4.643, 0.907], [5.635, 4.643, 0.935], [6.149, 1.56, 4.646], [8.059, 1.565, 4.532], [8.683, 3.098, 3.727], [5.536, 3.114, 3.682], [1.264, 3.133, 7.537], [3.363, 3.101, 7.494], [3.755, 4.658, 6.512], [0.594, 4.748, 6.434], [1.213, 1.56, 10.297], [3.112, 1.552, 10.301], [3.736, 3.09, 9.355], [0.575, 3.109, 9.495], [1.273, 6.192, 7.486], [3.211, 6.19, 7.488], [3.746, 1.535, 6.514], [0.784, 1.472, 6.427], [1.269, 4.65, 10.275], [3.157, 4.645, 10.279], [3.682, 0.004, 9.339], [0.652, 6.204, 9.361], [6.125, 3.113, 7.498], [8.005, 3.189, 7.611], [8.614, 4.666, 6.55], [5.617, 4.66, 6.536], [6.187, 1.538, 10.28], [8.117, 1.538, 10.264], [8.64, 3.107, 9.36], [5.583, 3.086, 9.309], [6.139, 6.19, 7.502], [7.992, 6.12, 7.621], [8.632, 1.541, 6.515], [5.635, 1.541, 6.544], [6.149, 4.662, 10.255], [8.059, 4.667, 10.141], [8.683, 6.2, 9.336], [5.536, 0.012, 9.291], [1.243, 6.204, 13.112], [3.374, 0.0, 13.122], [3.806, 1.555, 12.117], [0.463, 1.527, 11.98], [1.16, 4.67, 15.931], [3.056, 4.775, 16.017], [3.738, 0.0, 15.01], [0.558, 0.0, 15.077], [1.168, 3.102, 13.087], [3.28, 3.102, 12.948], [3.806, 4.649, 12.117], [0.463, 4.677, 11.98], [1.16, 1.534, 15.931], [3.056, 1.429, 16.017], [3.725, 3.102, 14.97], [0.587, 3.102, 15.092], [6.171, 0.0, 13.111], [8.058, 6.204, 13.135], [8.576, 1.539, 12.13], [5.687, 1.551, 12.109], [6.24, 4.666, 15.902], [8.084, 4.664, 15.912], [8.629, 0.0, 14.975], [5.623, 0.0, 14.971], [6.239, 3.102, 13.079], [8.114, 3.102, 13.114], [8.576, 4.665, 12.13], [5.687, 4.653, 12.109], [6.24, 1.538, 15.902], [8.084, 1.54, 15.912], [8.619, 3.102, 14.983], [5.829, 3.102, 14.937], [1.243, 3.102, 18.736], [3.374, 3.102, 18.746], [3.806, 4.657, 17.741], [0.463, 4.629, 17.604], [1.16, 1.568, 21.555], [3.056, 1.673, 21.641], [3.738, 3.102, 20.634], [0.558, 3.102, 20.701], [1.168, 6.204, 18.711], [3.28, 0.0, 18.572], [3.806, 1.547, 17.741], [0.463, 1.575, 17.604], [1.16, 4.636, 21.555], [3.056, 4.531, 21.641], [3.725, 0.0, 20.594], [0.587, 0.0, 20.715], [6.171, 3.102, 18.735], [8.058, 3.102, 18.759], [8.576, 4.641, 17.754], [5.687, 4.653, 17.733], [6.24, 1.564, 21.526], [8.084, 1.562, 21.536], [8.629, 3.102, 20.598], [5.623, 3.102, 20.595], [6.239, 0.0, 18.702], [8.114, 6.204, 18.738], [8.576, 1.563, 17.754], [5.687, 1.551, 17.733], [6.24, 4.64, 21.526], [8.084, 4.642, 21.536], [8.619, 6.204, 20.607], [5.829, 0.0, 20.561]]}, "superlattice_after_relaxing": {"cell_A": [[9.94, 0.0, 0.0], [0.0, 6.204, 0.0], [0.0, 0.0, 22.465]], "symbols": ["In", "N", "Al", "N", "Al", "N", "Al", "N", "Ga", "N", "Al", "N", "Al", "N", "Al", "N", "Al", "N", "Ga", "N", "Ga", "N", "Al", "N", "Al", "N", "In", "N", "Ga", "N", "Al", "N", "In", "N", "Al", "N", "Al", "N", "Al", "N", "Ga", "N", "Al", "N", "Al", "N", "Al", "N", "Al", "N", "Ga", "N", "Ga", "N", "Al", "N", "Al", "N", "In", "N", "Ga", "N", "Al", "N", "In", "N", "Al", "N", "Al", "N", "Al", "N", "In", "N", "Al", "N", "Al", "N", "In", "N", "Al", "N", "Al", "N", "Al", "N", "Al", "N", "Al", "N", "Al", "N", "Al", "N", "Al", "N", "In", "N", "Al", "N", "Al", "N", "Al", "N", "In", "N", "Al", "N", "Al", "N", "In", "N", "Al", "N", "Al", "N", "Al", "N", "Al", "N", "Al", "N", "Al", "N", "Al", "N", "Al", "N"], "positions_A": [[1.267, 0.026, 1.924], [3.378, 6.205, 1.893], [3.764, 1.586, 0.952], [0.574, 1.666, 0.88], [1.213, 4.664, 4.694], [3.116, 4.658, 4.706], [3.739, 6.195, 3.76], [0.582, 0.007, 3.885], [1.271, 3.094, 1.926], [3.219, 3.096, 1.94], [3.763, 4.616, 0.947], [0.748, 4.553, 0.865], [1.264, 1.546, 4.675], [3.159, 1.543, 4.689], [3.692, 3.108, 3.767], [0.648, 3.102, 3.78], [6.124, 0.015, 1.866], [8.001, 0.082, 1.996], [8.602, 1.574, 0.945], [5.634, 1.565, 0.868], [6.192, 4.645, 4.674], [8.118, 4.644, 4.673], [8.643, 0.005, 3.755], [5.587, 6.191, 3.69], [6.141, 3.092, 1.88], [7.985, 3.03, 2.02], [8.604, 4.641, 0.867], [5.661, 4.643, 0.867], [6.16, 1.559, 4.65], [8.069, 1.563, 4.557], [8.681, 3.101, 3.741], [5.545, 3.115, 3.68], [1.263, 3.132, 7.535], [3.368, 3.103, 7.5], [3.759, 4.658, 6.517], [0.591, 4.743, 6.431], [1.205, 1.528, 10.25], [3.115, 1.532, 10.27], [3.723, 3.1, 9.365], [0.58, 3.103, 9.49], [1.271, 6.192, 7.463], [3.216, 6.191, 7.477], [3.756, 1.537, 6.524], [0.766, 1.476, 6.426], [1.209, 4.674, 10.259], [3.116, 4.666, 10.273], [3.678, -0.005, 9.318], [0.639, 6.201, 9.301], [6.125, 3.12, 7.522], [8.003, 3.203, 7.673], [8.613, 4.664, 6.577], [5.62, 4.659, 6.542], [6.191, 1.536, 10.279], [8.106, 1.534, 10.302], [8.641, 3.12, 9.437], [5.577, 3.102, 9.34], [6.139, 6.184, 7.517], [7.985, 6.103, 7.671], [8.615, 1.542, 6.564], [5.647, 1.543, 6.558], [6.19, 4.665, 10.29], [8.102, 4.668, 10.346], [8.677, 6.183, 9.397], [5.538, -0.004, 9.31], [1.243, 6.205, 13.116], [3.362, -0.002, 13.109], [3.796, 1.527, 12.063], [0.48, 1.499, 11.926], [1.17, 4.668, 15.927], [3.065, 4.764, 15.997], [3.742, -0.003, 14.996], [0.558, -0.002, 15.079], [1.142, 3.097, 13.041], [3.248, 3.098, 12.856], [3.794, 4.671, 12.067], [0.486, 4.701, 11.934], [1.172, 1.532, 15.924], [3.065, 1.436, 15.991], [3.711, 3.101, 14.897], [0.597, 3.1, 15.072], [6.175, -0.003, 13.136], [8.068, 6.204, 13.147], [8.59, 1.526, 12.132], [5.669, 1.548, 12.175], [6.234, 4.661, 15.901], [8.082, 4.659, 15.902], [8.631, -0.002, 14.977], [5.624, -0.003, 14.98], [6.249, 3.1, 13.092], [8.135, 3.098, 13.111], [8.596, 4.674, 12.153], [5.663, 4.651, 12.181], [6.233, 1.539, 15.897], [8.081, 1.541, 15.895], [8.628, 3.1, 14.977], [5.818, 3.101, 14.939], [1.246, 3.1, 18.735], [3.371, 3.098, 18.736], [3.803, 4.656, 17.734], [0.472, 4.635, 17.607], [1.167, 1.6, 21.607], [3.051, 1.701, 21.669], [3.75, 3.095, 20.622], [0.557, 3.108, 20.709], [1.159, 6.203, 18.747], [3.269, -0.001, 18.577], [3.8, 1.544, 17.727], [0.478, 1.565, 17.602], [1.229, 4.61, 21.577], [3.107, 4.518, 21.638], [3.717, 0.025, 20.613], [0.594, 0.0, 20.792], [6.172, 3.095, 18.713], [8.062, 3.087, 18.706], [8.581, 4.641, 17.734], [5.685, 4.654, 17.73], [6.229, 1.569, 21.522], [8.087, 1.566, 21.502], [8.632, 3.086, 20.524], [5.622, 3.087, 20.564], [6.236, 0.004, 18.692], [8.119, 6.214, 18.701], [8.586, 1.559, 17.718], [5.679, 1.547, 17.721], [6.197, 4.639, 21.479], [8.033, 4.639, 21.32], [8.623, 6.22, 20.555], [5.812, 0.018, 20.543]]}, "run_times": ["r²SCAN+rVV10 relaxation of the 32-atom cell in our DFT code (32 atoms): 18 s on 16 vCPUs (Intel Xeon).", "HSE06 levels of the 32-atom cell in our DFT code (32 atoms): 40 s on 16 vCPUs (Intel Xeon).", "r²SCAN+rVV10 relaxation of a random cell of 256 atoms in our DFT code, 6 runs (256 atoms): 107 to 351 s each on 32 vCPUs (AMD EPYC, Intel Xeon).", "HSE06 levels of a random cell of 256 atoms in our DFT code, 6 runs (256 atoms): 84 to 233 s each on 32 vCPUs (AMD EPYC, Intel Xeon)."]}